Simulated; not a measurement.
{"formula": "SnS2O6F2", "space_group": "P2_1/c", "property": "surface energy and band edges", "of": {"face": "(0 1 0)", "termination": "O (out of OF), with F (out of OF) at 0.52 Å, S at 1.16 Å, O (out of OF) at 1.71 Å, 2 O at 1.91 Å, F (out of OF) at 2.28 Å, S at 2.84 Å, SnO at 3.00 Å, O at 3.39 Å, O at 3.51 Å, SnO at 3.91 Å, S at 4.06 Å, OF at 4.67 Å, 2 O at 4.99 Å, OF at 5.21 Å, S at 5.74 Å, S at 5.87 Å, OF at 6.40 Å, 2 O at 6.62 Å, OF at 6.94 Å and S at 7.55 Å beneath it as cut"}, "method": {"name": "r²SCAN+rVV10 on a slab", "program": "dft"}, "notes": ["The cut isn't flat, but goes round some atoms.", "The cut breaks 3.0 Sn–O (2.31 Å) bonds per nm², besides 3.0 Sn–O (2.66 Å) contacts, for the two new faces together.", "The slab is bare and stoichiometric. A learned potential (PET-OMat) chose its cut and starting positions, from which r²SCAN+rVV10 relaxed it.", "The values leave out spin–orbit coupling.", "The remaining notes are on the crystal's structure and ground state.", "The gap in r²SCAN+rVV10 is typically 20 to 30% too narrow, by our tests."], "caution": "Some of these results are doubtful; see the notes after them.", "values": {"surface_energy_J_per_m2": null, "ionisation_energy_eV": null, "electron_affinity_eV": null}, "structure": {"cell": {"a": 5.161, "b": 9.409, "c": 13.729, "beta": 111.14}, "sites": [["Sn", "4e", 0.011, 0.1982, 0.1669], ["S", "4e", 0.1571, 0.1855, 0.9302], ["S", "4e", 0.4556, 0.0066, 0.6885], ["O", "4e", -0.026, 0.0654, 0.9005], ["O", "4e", 0.1113, 0.2052, 0.3512], ["O", "4e", 0.2022, 0.2435, 0.033], ["O", "4e", 0.2454, 0.0886, 0.7116], ["O", "4e", 0.3236, 0.584, 0.8259], ["O", "4e", 0.461, 0.1168, 0.2421], ["F", "4e", 0.2925, 0.5617, 0.0795], ["F", "4e", 0.4531, 0.1251, 0.9425]], "relaxed_in": "r²SCAN+rVV10", "starting_structure": "a measured one from the Crystallography Open Database", "slab": {"atoms": 88, "thickness_A": 18.8, "surface_cell": {"a": 5.16, "b": 12.81, "gamma": 90.9}}}, "ground_state": {"method": "r²SCAN+rVV10", "program": "dft", "energy_above_hull_meV_per_atom": 47, "magnetic_order": "none"}, "notes_on_the_results": {"notes": ["More than 3.5 Å below the face, neighbouring atoms move 1.2 Å against each other as the slab relaxes, so it may no longer be a piece of this crystal. So its figures are unreliable, and none is given as a value.", "The remaining notes are on the crystal's structure and ground state.", "Its volume ends 5% smaller than in the measured structure from which it began. The calculation leaves out thermal and zero-point expansion."], "on_the_method": {"known_error": "None applies, since it gives no value."}}, "run_times": {"this_property": ["The learned potential PET-OMat, first guess at the structure, which DFT may not use (44 atoms): 20 s on 4 vCPUs (AMD EPYC).", "The learned potential PET-OMat, screening and relaxations of candidate slabs, 4 runs: from 4.8 min (at most 128 atoms, 1 face) to 26 min (at most 200 atoms, 10 faces) on 16 vCPUs (AMD EPYC), summing to 47 min.", "r²SCAN+rVV10 relaxation in a fixed cell, 9 runs (cell with vacuum): from 33 s (44 atoms, 8 k-points, 9 steps) to 3.2 min (88 atoms, 8 k-points, 18 steps) on 16 vCPUs, summing to 15 min.", "r²SCAN+rVV10 single point, 13 runs: from 9 s (44 atoms, 6 k-points, cell with vacuum) to 3.7 min (220 atoms, 6 k-points, cell with vacuum) on 16 vCPUs, summing to 10 min.", "r²SCAN+rVV10 single point, 3 runs (44 atoms): from 26 s (24 k-points) to 74 s (12 k-points, cell with vacuum) on 4 vCPUs (Intel Xeon), summing to 2.8 min.", "r²SCAN+rVV10 single point with band energies, 5 runs: from 10 s (44 atoms, 16 k-points, bands at 1 k-point) to 3.5 min (220 atoms, 6 k-points, bands at 12 k-points, cell with vacuum) on 16 vCPUs, summing to 8.4 min.", "r²SCAN+rVV10 single point with band energies (44 atoms, 8 k-points, bands at 1 k-point): 13 s on 4 vCPUs (AMD EPYC).", "HSE06 single point with band energies (44 atoms, 8 k-points, bands at 3 k-points): 52 s on 16 vCPUs (AMD EPYC).", "HSE06 single point, 4 runs (cell with vacuum): from 48 s (44 atoms, 6 k-points) to 4.4 min (132 atoms, 2 k-points) on 16 vCPUs, summing to 7.0 min.", "Together these used 24 vCPU-hours.", "These runs were for 5 cuts of its faces together."]}}